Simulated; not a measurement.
{"formula": "Ba3Bi2Te2S4", "space_group": "R-3m", "property": "Seebeck coefficient against doping and temperature", "of": {"carriers": "electrons"}, "method": {"name": "Boltzmann equation at a constant relaxation time, on HSE06's bands with spin–orbit coupling, as our own script fitted them to its levels and r²SCAN's", "program": "The DFT code and BoltzTraP2 26.3.1", "known_error": "In our tests on 16 doped crystals with gaps under 1 eV in r²SCAN, it missed 66 measured coefficients by 20 μV/K in the median, and nine in ten by under 70. Our checks add no k-points between the lines that a note describes, so a value can occasionally be off by several times what they show, above all where many bands cross near an edge, as in a supercell."}, "notes": ["The undoped values hang on the gap, and the coefficient above all on the assumption that electrons and holes have the same relaxation time. At 300 K they hold only for a perfect crystal, since a real one's defects can outnumber so few carriers.", "Each mass is that of one parabolic band with as many electrons and the same conductivity or Seebeck coefficient. Those are of the electrons alone, and count the undoped crystal's own among them.", "While one sign of carrier conducts, the coefficient depends on how the relaxation time changes with energy, and not on its length. The second set of values has scattering in proportion to the density of states, which in doped crystals missed measurements by more, nearly always falling short, and sometimes had the wrong sign.", "Doping only moves the Fermi level in the static crystal's bands, which is crude at 10²¹ per cm³. Phonon drag and polarons are left out, and whether the crystal can be so doped or so heated isn't calculated.", "The remaining notes are on the crystal's structure and ground state.", "The ground state's two gaps alone don't show whether spin–orbit coupling has inverted the bands.", "Without spin–orbit coupling, the gap in r²SCAN+rVV10 of a compound of Pb, Bi or Po can be far wider than the real one, as it is in PbTe and Bi₂Te₃.", "With spin–orbit coupling a gap in r²SCAN+rVV10 is usually too narrow, unless the bands are inverted, so it needn't be nearer the real one than the gap without."], "caution": "Some of these results are doubtful; see the notes after them.", "structure": {"cell": {"a": 4.408, "c": 63.337}, "sites": [["Ba", "3a", 0, 0, 0], ["Ba", "6c", 0, 0, 0.2737], ["Bi", "6c", 0, 0, 0.4491], ["Te", "6c", 0, 0, 0.1907], ["S", "6c", 0, 0, 0.0885], ["S", "6c", 0, 0, 0.3631]], "relaxed_in": "r²SCAN+rVV10", "starting_structure": "a calculated one, made by putting other elements into a structure from the Materials Project or the Crystallography Open Database and relaxing it with the learned potential PET-OMat"}, "values": {"net_doping_per_cm3": [1e+18, 1e+19, 1e+20, 1e+21], "seebeck_coefficient_microvolt_per_K": {"300 K": [-297, -109, -24, null], "600 K": [-286, -170, -56, null], "900 K": [-174, -200, -92, null]}, "seebeck_coefficient_with_scattering_by_density_of_states_microvolt_per_K": {"300 K": [-276, -93, 59, null], "600 K": [-296, -142, 34, null], "900 K": [-216, -165, 4, null]}, "seebeck_coefficient_by_axis_microvolt_per_K": {"a": {"300 K": [-298, -110, -24, null], "600 K": [-286, -171, -56, null], "900 K": [-174, -200, -92, null]}, "c": {"300 K": [null, null, null, null], "600 K": [null, null, null, null], "900 K": [null, null, null, null]}}, "conductivity_over_relaxation_time_1e18_per_ohm_m_s": {"300 K": [0.19, 1.7, 7.8, null], "600 K": [0.21, 1.5, 7.6, null], "900 K": [0.56, 1.3, 7.1, null]}, "conductivity_over_relaxation_time_by_axis_1e18_per_ohm_m_s": {"a": {"300 K": [0.28, 2.5, 12, null], "600 K": [0.32, 2.2, 11, null], "900 K": [0.84, 2.0, 11, null]}, "c": {"300 K": [null, null, null, null], "600 K": [null, null, null, null], "900 K": [null, null, null, null]}}, "undoped_seebeck_coefficient_microvolt_per_K": {"300 K": -266, "600 K": -183, "900 K": -150}, "undoped_seebeck_coefficient_with_scattering_by_density_of_states_microvolt_per_K": {"300 K": -459, "600 K": -287, "900 K": -213}, "undoped_seebeck_coefficient_by_axis_microvolt_per_K": {"a": {"300 K": -266, "600 K": -183, "900 K": -150}, "c": {"300 K": null, "600 K": null, "900 K": null}}, "undoped_conductivity_over_relaxation_time_1e18_per_ohm_m_s": {"300 K": 0.0024, "600 K": 0.12, "900 K": 0.51}, "undoped_conductivity_over_relaxation_time_by_axis_1e18_per_ohm_m_s": {"a": {"300 K": 0.0035, "600 K": 0.18, "900 K": 0.77}, "c": {"300 K": null, "600 K": null, "900 K": null}}, "undoped_carriers_of_each_sign_per_cm3": {"300 K": 8700000000000000.0, "600 K": 5.7e+17, "900 K": 3.1e+18}, "fermi_level_above_the_conduction_band_bottom_eV": {"300 K": [-0.03, 0.06, 0.32, null], "600 K": [-0.1, 0.03, 0.29, null], "900 K": [-0.11, -0.01, 0.26, null]}, "conductivity_mass_in_electron_masses": {"300 K": [0.15, 0.17, 0.36, null], "600 K": [0.18, 0.19, 0.37, null], "900 K": [0.22, 0.23, 0.39, null]}, "seebeck_mass_in_electron_masses": {"300 K": [0.21, 0.19, 0.17, null], "600 K": [0.18, 0.17, 0.21, null], "900 K": [0.18, 0.18, 0.24, null]}, "highest_power_factor_over_relaxation_time_1e10_W_per_m_K2_s": {"300 K": 2.4, "600 K": 4.5, "900 K": 7.9}, "doping_at_that_power_factor_per_cm3": {"300 K": 5e+18, "600 K": 3e+20, "900 K": 3e+20}, "seebeck_coefficient_at_that_power_factor_microvolt_per_K": {"300 K": -169, "600 K": -55, "900 K": -74}, "with_a_coefficient_of_at_least_100_microvolt_per_K": {"highest_power_factor_over_relaxation_time_1e10_W_per_m_K2_s": {"600 K": 4.3, "900 K": 6.3}, "doping_at_that_power_factor_per_cm3": {"600 K": 1e+19, "900 K": 3e+19}, "seebeck_coefficient_at_that_power_factor_microvolt_per_K": {"600 K": -170, "900 K": -149}}, "gap_of_these_bands_eV": 0.33}, "ground_state": {"method": "r²SCAN+rVV10", "program": "dft", "energy_above_hull_meV_per_atom": 29, "magnetic_order": "none"}, "notes_on_the_results": {"notes": ["The bands are r²SCAN's, corrected by a fit to HSE06's own levels at 34 k-points. Near the edges the fit misses a point that is left out of it by about 2 meV, on average.", "The bands have a gap of 0.33 eV, against a gap of 0.21 eV in r²SCAN with spin–orbit coupling. HSE06 was made self-consistent on a thin k-mesh, which can widen a narrow gap by about 0.05 eV.", "The sums count the calculated bands' states within 1.2 eV of the band edges, with BoltzTraP2's limit on the Fermi function's argument (fd._FD_XMAX) set to 60. For the second set, our script finds the mean squared velocity at each energy in bins of 0.005 meV, on up to eight randomly shifted k-meshes.", "BoltzTraP2 interpolated the bands from 384 k-points that symmetry leaves distinct, and misses further points near the edges by about 1 meV. The crystal's lattice planes lie up to 21.1 Å apart, so each k-point near a band edge was put on a line of 16 across the zone, at right angles to those planes. As a check, the sums were repeated with lines of half as many, and with a Fourier series that is smoother from one line to the next, each time with other random shifts. That changes the given tables of Seebeck coefficients and conductivities by 3% or less, with a coefficient's size taken as at least 86 μV/K and at most 500. The values along an axis are null wherever it conducts under 2% as well as the best, since the fit's errors of a few meV can exceed the bands' own dispersion along it.", "The undoped crystal's own electrons and holes change the coefficient by 10 μV/K or more up to 10¹⁸ per cm³ at 600 K and up to 10¹⁹ at 900 K, and the second set's often at heavier doping and lower temperature too. Those values hang on the gap, and on giving electrons and holes the same relaxation time.", "A Seebeck coefficient is also null where the Fermi level would lie over 0.5 eV beyond the gap, which wasn't calculated.", "The values without an axis are for grains of all orientations side by side. It can conduct under 5% as well along c as it does at best, so the coefficient there is of little use, and a few carriers of the other sign can set it.", "The highest power factor is sought among the dopings of 10¹⁷ to 10²¹ per cm³ that give the coefficient the carriers' own sign, and leave the Fermi level within 0.5 eV of the gap. At 600 and 900 K its coefficient is under 100 μV/K in size, so the carriers' own conduction of heat would leave a poor thermoelectric."]}, "run_times": {"this_property": ["r²SCAN single point, 2 runs (11 atoms): 9 s (25 k-points) and 14 s (169 k-points) on 4 vCPUs (AMD EPYC).", "r²SCAN single point with band energies (11 atoms, 100 k-points, bands at 58 k-points): 11 s on 16 vCPUs (AMD EPYC).", "r²SCAN single point with band energies (11 atoms, 100 k-points, bands at 7 k-points): 16 s on 4 vCPUs (AMD EPYC).", "r²SCAN+SOC single point with band energies, 6 runs (11 atoms, 64 k-points): from 6 s (bands at 9 k-points) to 23 s (bands at 21 k-points) on 16 vCPUs, summing to 95 s.", "Gaussian-process model of a hybrid's correction to the bands, 3 runs: 1 to 2 s each on 4 vCPUs (Intel Xeon), summing to 4 s.", "HSE06+SOC single point with band energies, 2 runs (11 atoms, 16 k-points, light settings): 3.4 min (bands at 12 k-points) and 3.4 min (bands at 18 k-points) on 16 vCPUs (Intel Xeon).", "r²SCAN+SOC single point with band energies, 3 runs (11 atoms, 64 k-points): from 46 s to 1.7 min (both of those: bands at 105 k-points) on 16 vCPUs (Intel Xeon), summing to 3.3 min.", "BoltzTraP2, band interpolation and Boltzmann transport, 3 runs (11 atoms, 5 bands): from 28 s to 45 s (both of those: 384 irreducible k-points) on 4 vCPUs (AMD EPYC), summing to 1.8 min.", "Together these used 3.3 vCPU-hours."]}}